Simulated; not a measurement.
{"formula": "BaMnCuAs2", "space_group": "I-4m2", "property": "plasma frequency and Fermi velocity", "method": {"name": "r²SCAN", "program": "The DFT code and BoltzTraP2 26.3.1", "known_error": "In our tests on 28 metals, its plasma frequencies missed the measured ones by 13% in the median and were mostly too high, most of all in the magnets Fe and FeSn, at 1.7 and 2.6 times the measured."}, "notes": ["BoltzTraP2 interpolated the bands from 180 irreducible k-points. The sums over the Fermi surface are at 300 K, without spin–orbit coupling. The plasma frequency is Drude's, unscreened. All electrons are taken to have one mean free path λ, which isn't calculated. Correlations that make electrons heavier are left out.", "These are the figures of the magnetic order that is given, and can change much with that order.", "The remaining notes are on the crystal's structure and ground state.", "r²SCAN can give a metal moments that are too large, or that the real one lacks, and can choose the wrong order."], "values": {"plasma_frequency_eV": 3.03, "rms_fermi_velocity_1e5_m_per_s": 5.59, "resistivity_times_mean_free_path_1e-16_ohm_m2": 30.7, "lowest_plasma_frequency_eV": 2.45, "highest_plasma_frequency_eV": 3.28, "resistivity_times_mean_free_path_along_best_axis_1e-16_ohm_m2": 26.0, "resistivity_times_mean_free_path_along_worst_axis_1e-16_ohm_m2": 48.0, "spin_polarisation_of_current_percent": 100}, "structure": {"cell": {"a": 4.141, "c": 12.908}, "sites": [["Ba", "2a", 0, 0, 0], ["Mn", "2c", 0, 0.5, 0.25], ["Cu", "2d", 0, 0.5, 0.75], ["As", "4e", 0, 0, 0.3575]], "relaxed_in": "r²SCAN", "starting_structure": "a calculated one from the Alexandria database"}, "ground_state": {"method": "r²SCAN", "program": "dft", "energy_above_hull_meV_per_atom": 4, "magnetic_order": "ferromagnetic"}, "notes_on_the_results": {"notes": ["The plasma frequency is 3.28 eV in the ab plane and 2.45 along c, with a root mean square of 3.03.", "The resistivity times λ is 26.0 × 10⁻¹⁶ Ω m² in the ab plane and 48.0 along c, with a harmonic mean of 30.7.", "The mean plasma frequency is 3.03 eV for the majority spin and 0.00 eV for the minority spin, which add in squares. In these sums the two spins have 0.25 and 0.00 states per eV and atom. With one relaxation time, the current's spin polarisation is 100%, in favour of the majority spin."]}, "run_times": {"this_property": ["r²SCAN single point with band energies (5 atoms, 800 k-points, bands at 87 k-points, spin-polarised): 45 s on 4 vCPUs (AMD EPYC).", "r²SCAN single point with band energies, 2 runs (5 atoms, 800 k-points, spin-polarised): 17 s (bands at 180 k-points) and 26 s (bands at 320 k-points) on 16 vCPUs (AMD EPYC).", "BoltzTraP2, band interpolation and Boltzmann transport, 2 runs (5 atoms, 6 bands): 4 s (87 irreducible k-points) and 5 s (180 irreducible k-points) on 4 vCPUs.", "Together these used 15 vCPU-minutes."]}}